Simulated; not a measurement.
{"property": "formation energy and charge levels of a defect in a 2D semiconductor or insulator", "host": "monolayer SnSe (puckered)", "formula": "SnSe", "defect": "an adatom of Pt", "symbol": "Pt_ad", "series": ["Adatoms on monolayer SnSe, with what is put in changing", "Monolayers with Pt as an adatom, with the host changing"], "method": "Plane-wave PAW DFT in our DFT code, on a free-standing monolayer that repeats only in its plane, with no symmetry and no vibrations. r²SCAN+rVV10 made 98 rough relaxations in a cell of 48 sites at one k-point, from different sites, remade bonds, random moves and net spins, and from the lowest neutral shapes among 120 relaxations in a learned potential. The search had no starts from the learned potential PET-MAD. In 3,051 other cases its starts gave a neutral form over 0.1 eV (4% of a typical gap) below the other first starts' in 1.0%, and such a form of another defect in 2.4%. That test covered only neutral states. r²SCAN+rVV10 relaxed the lowest few at each charge in the main cell of 100 sites at Γ, and HSE06, which has no dispersion here, relaxed the lowest few of those, and each charge's shape at the next. r²SCAN+rVV10 also tried HSE06's lowest. rev-vdW-DF2 relaxed only r²SCAN+rVV10's lowest, or failing that HSE06's. Each of these three functionals has its own lattice, which is held. Forces were brought under 0.025 eV/Å. The charges from −2 to +2 were tried. The screened hybrid is a single point on HSE06's structure. It is r²SCAN with a share of exact exchange that follows the sheet's calculated screening, from 7% at short range to 100% at long range. Spin–orbit coupling is only in the values that name it, which are single points with any moment along the normal. Each listed charge's lowest state in the main cell was tested by our DFT code's search for lower electronic states. A charged cell is corrected to a lone defect by our own form of the dielectric-slab correction (after Komsa and others, Phys. Rev. X 4, 031044), with r²SCAN+rVV10's static polarisabilities and the far atoms' potentials.", "lab_check_and_known_error": "This kind missed its lab check for levels, sites and ionisation energies, and passed it for the type of doping. The levels were measured by tunnelling in Mo and W dichalcogenides on substrates, while these sheets are free, and are themselves uncertain by 0.1 to 0.35 eV. With spin–orbit shifts added, HSE06's one-electron levels missed 21 measured depths by 0.30 eV on average (14% of the gap, against a mark of 10%), mostly by being shallower, and ordered 87% of clearly different pairs rightly. Its charge transition levels missed 12 by 0.29 eV (15%), the screened hybrid's by 0.27 (14%), and both ordered only 55% rightly. HSE06 had the measured type of doping in 24 of 26 cases, and the site, shape or spin in 10 of 14, some of them measured on thicker crystals, and two hosts' ionisation energies missed by 3% on average. Before doubtful measurements were set aside those were 25 of 29, 10 of 15 and, for three hosts, 6%. No formation energy was checked against a measurement. In r²SCAN+rVV10, and mostly in Mo and W dichalcogenides, a cell about twice as large moved formation energies and levels by 0.02 eV on average (under 1% of the mean energy or gap), though a shallow carrier's can move by 0.2. In that functional VASP repeated 49 formation energies to 0.02 eV on average (0.7% of their mean size), and 99 levels to under 0.01 eV (0.3% of the gap). In 59 cases from across this kind, a search with three times the starts found an HSE06 state that was over 0.1 eV lower (4% of a typical gap) at 10 of 195 charges, by up to 0.85 eV, though at none in a Mo or W dichalcogenide.", "definitions": "A defect counts as named while its guests stay near their sites and no other atom leaves its own by most of a bond. Other defects of the same atoms, such as swaps, weren't searched in full. Charge transition levels are thermodynamic, between the lowest shapes and spins found at each charge, and include the weakly screened energy of charging a sheet in vacuum. Of the band gaps, only the screened hybrid's and G₀W₀'s have that energy too, so a level just beyond another method's edge (a negative depth) can be inside a free sheet's gap. The screened hybrid's depths can be a few tenths of an eV too large, as its gap is mostly wider than G₀W₀'s and lacks spin–orbit coupling. A substrate or a dielectric would narrow the gap, and make donors and acceptors shallower. A carrier spreads over the cell if its mean weight on the outer half of the atoms is over 60% of that on all. A charge that is only such a carrier isn't counted, and a method that doesn't hold a charge has no value for its levels. A defect that is positive at mid-gap acts as a donor, and one that is negative as an acceptor, while a neutral one may still be a deep trap. There two charges are given where a level lies within 0.1 eV, and a neutral defect's spread carrier counts as given up. The screening length is 2π times the in-plane polarisability. One-electron levels are Kohn–Sham eigenvalues above that method's valence band, aligned by the far atoms with no charge correction. They're among the ten bands on either side of the last filled one, less those that spread over the cell. Without spin or spin–orbit coupling each holds two electrons. HSE06's solid reservoirs have r²SCAN+rVV10's cells, which are scaled to its own minimum unless they hold layers, chains or molecules. In a limit that is rich in one of the host's elements, the monolayer sets the other's, and no further compound is considered. A method in which the monolayer is unstable against its elements has no such limits. Heights count from the bent sheet, and nearest atoms are in Å from the defect's middle, with z along the normal. Moments are Hirshfeld's. A small v is a vacancy.", "notes": ["HSE06 suits metals poorly, so its formation energies that rest on metallic Pt are less sure, though the levels don't rest on that. In HSE06, r²SCAN+rVV10 and rev-vdW-DF2 that metal has a cohesion of about 4.9, 6.1 and 5.9 eV an atom.", "Pt_ad(+2) fits the model of its charge poorly, so its correction is less sure.", "Pt_ad(-2) bends or strains the whole cell, so its energy depends on the cell's size.", "Pt_ad(-2) fits the model of its charge poorly, so its correction is less sure.", "In HSE06 and the screened hybrid the charge -1 is stable over less than 0.15 eV, which is within the method's error."], "host_values": {"lattice_constants_Å": {"HSE06": [4.196, 4.51], "r²SCAN+rVV10": [4.168, 4.492], "rev-vdW-DF2": [4.267, 4.393]}, "bonds_in_HSE06_Å": {"Sn–Se": [2.69, 2.82]}, "band_gap_eV": {"HSE06": 1.6, "screened hybrid": 2.19, "r²SCAN+rVV10": 1.39, "rev-vdW-DF2": 1.01, "r²SCAN+rVV10 with spin–orbit coupling": 1.3, "G₀W₀ from r²SCAN, on HSE06's structure": 2.22}, "valence_band_from_the_vacuum_eV": {"HSE06": -4.77, "screened hybrid": -5.08, "r²SCAN+rVV10": -4.65, "rev-vdW-DF2": -4.53, "r²SCAN+rVV10 with spin–orbit coupling": -4.64}, "static_screening_length_in_r²SCAN+rVV10_Å": 116.7, "carriers_trapped_by_the_perfect_sheet": {"about": "In the same cells and methods, the sheet with no defect was searched for a pair of holes or of electrons that traps itself, from joined atoms and broken bonds, and in HSE06 for a single carrier, from a few distortions. A positive depth means that they are lower trapped than in the band, and a negative one that the state is metastable. No barrier to trapping was calculated, and none of this was checked against a measurement.", "states": [{"carriers": "two electrons", "structure_in_HSE06": "Of the host's atoms, these have drawn together: Se–Sn from 3.37 to 2.87 Å, Se–Sn from 3.37 to 2.95 Å and Sn–Sn from 4.20 to 3.13 Å. Of the host's atoms, these have drawn apart: Se–Sn from 2.82 to 3.43 Å (×2). The sheet bends by 0.4 Å across the cell.", "transition": "(0/-2)", "below_the_conduction_band_eV": {"HSE06": -0.22, "screened hybrid": 0.1, "r²SCAN+rVV10": -0.31}}]}, "formation_energy_eV_per_formula_unit": {"HSE06": -0.79, "r²SCAN+rVV10": -0.65, "rev-vdW-DF2": -0.69}}, "formation_energy_when_neutral_eV": {"from fcc Pt": {"HSE06": 0.52, "r²SCAN+rVV10": 0.97, "rev-vdW-DF2": 0.79}}, "energy_released_as_the_free_neutral_atom_joins_the_sheet_eV": {"HSE06": 4.34, "r²SCAN+rVV10": 5.13, "rev-vdW-DF2": 5.11}, "charge_with_the_Fermi_level_at_mid_gap": {"HSE06": "0", "screened hybrid": "0", "r²SCAN+rVV10": "0", "rev-vdW-DF2": "0"}, "charges_stable_within_the_gap": {"HSE06": [2, 0, -1], "screened hybrid": [2, 0, -1, -2]}, "charge_transition_levels": [{"transition": "(+2/+1)", "from_the_vacuum_eV": {"HSE06": -4.46, "screened hybrid": -4.58, "r²SCAN+rVV10": -4.62, "r²SCAN+rVV10 with spin–orbit coupling": -4.64}, "above_the_valence_band_eV": {"HSE06": 0.32, "screened hybrid": 0.5, "r²SCAN+rVV10": 0.04, "r²SCAN+rVV10 with spin–orbit coupling": 0.01}, "below_the_conduction_band_eV": {"HSE06": 1.28, "screened hybrid": 1.69, "r²SCAN+rVV10": 1.35, "r²SCAN+rVV10 with spin–orbit coupling": 1.29}, "notes_on_the_results": {"caution": ["In HSE06 the charge +1 is never the lowest (negative U)."]}}, {"transition": "(+1/0)", "from_the_vacuum_eV": {"HSE06": -4.53, "screened hybrid": -4.62, "r²SCAN+rVV10": -4.54, "r²SCAN+rVV10 with spin–orbit coupling": -4.54}, "above_the_valence_band_eV": {"HSE06": 0.24, "screened hybrid": 0.46, "r²SCAN+rVV10": 0.11, "r²SCAN+rVV10 with spin–orbit coupling": 0.11}, "below_the_conduction_band_eV": {"HSE06": 1.36, "screened hybrid": 1.73, "r²SCAN+rVV10": 1.28, "r²SCAN+rVV10 with spin–orbit coupling": 1.19}, "notes_on_the_results": {"caution": ["In HSE06 the charge +1 is never the lowest (negative U)."]}}, {"transition": "(0/-1)", "caution": "Some of these results are doubtful; see the notes after them.", "from_the_vacuum_eV": {"HSE06": -3.19, "screened hybrid": -3.21, "r²SCAN+rVV10": -3.25, "r²SCAN+rVV10 with spin–orbit coupling": -3.27}, "above_the_valence_band_eV": {"HSE06": 1.58, "screened hybrid": 1.87, "r²SCAN+rVV10": 1.4, "r²SCAN+rVV10 with spin–orbit coupling": 1.38}, "below_the_conduction_band_eV": {"HSE06": 0.02, "screened hybrid": 0.32, "r²SCAN+rVV10": -0.01, "r²SCAN+rVV10 with spin–orbit coupling": -0.08}, "notes_on_the_results": {"caution": ["At the charge -1 the same atoms were 0.5 eV lower as another defect, in r²SCAN+rVV10's rough search, which isn't counted."]}}, {"transition": "(-1/-2)", "caution": "Some of these results are doubtful; see the notes after them.", "from_the_vacuum_eV": {"HSE06": -3.15, "screened hybrid": -3.2, "r²SCAN+rVV10": -3.13, "r²SCAN+rVV10 with spin–orbit coupling": -3.16}, "above_the_valence_band_eV": {"HSE06": 1.63, "screened hybrid": 1.88, "r²SCAN+rVV10": 1.52, "r²SCAN+rVV10 with spin–orbit coupling": 1.48}, "below_the_conduction_band_eV": {"HSE06": -0.03, "screened hybrid": 0.31, "r²SCAN+rVV10": -0.13, "r²SCAN+rVV10 with spin–orbit coupling": -0.18}, "notes_on_the_results": {"caution": ["In HSE06 the perfect sheet's own level for trapped electrons is deeper than this one or within 0.2 eV of it, so in this step the defect holds them little better, if at all. At the charge -1 the same atoms were 0.5 eV lower as another defect, in r²SCAN+rVV10's rough search, which isn't counted."]}}, {"transition": "(+2/0)", "from_the_vacuum_eV": {"HSE06": -4.49, "screened hybrid": -4.6, "r²SCAN+rVV10": -4.58, "rev-vdW-DF2": -4.63, "r²SCAN+rVV10 with spin–orbit coupling": -4.59}, "above_the_valence_band_eV": {"HSE06": 0.28, "screened hybrid": 0.48, "r²SCAN+rVV10": 0.07, "rev-vdW-DF2": -0.09, "r²SCAN+rVV10 with spin–orbit coupling": 0.06}, "below_the_conduction_band_eV": {"HSE06": 1.32, "screened hybrid": 1.71, "r²SCAN+rVV10": 1.31, "rev-vdW-DF2": 1.11, "r²SCAN+rVV10 with spin–orbit coupling": 1.24}}], "agreement_of_the_methods": "HSE06, r²SCAN+rVV10 and rev-vdW-DF2 agree on the sign of the formation energy from the elements, and span 0.45 eV, or 46% of the largest. HSE06, screened hybrid, r²SCAN+rVV10 and rev-vdW-DF2 agree on its charge at mid-gap. From the vacuum, the 3 functionals' (+2/+1) levels span 0.16 eV, or 10% of HSE06's gap. From the vacuum, the 3 functionals' (+1/0) levels span 0.09 eV, or 6% of HSE06's gap. From the vacuum, the 3 functionals' (0/-1) levels span 0.06 eV, or 4% of HSE06's gap. From the vacuum, the 3 functionals' (-1/-2) levels span 0.07 eV, or 4% of HSE06's gap. From the vacuum, the 4 functionals' (+2/0) levels span 0.14 eV, or 9% of HSE06's gap.", "states": [{"charge": 2, "method": "HSE06", "net_spin_μB": 0, "structure": "One Pt lies 0.23 Å beyond the sheet's outer plane of atoms, in a hollow, with 2 Se at 2.45 Å and 2 Sn at 2.56 Å. Of the host's atoms, these have drawn together: Se–Sn from 3.37 to 2.70 Å (×2). Of the host's atoms, these have drawn apart: Se–Sn from 2.82 to 3.30 Å (×2) and Se–Sn from 2.82 to 3.54 Å (×2). The sheet bends by 0.3 Å across the cell.", "Bader_charges_e": ["Pt -0.40"], "one_electron_levels_in_the_gap_eV": {"HSE06": ["1.22: empty, 48% on Sn, 43% on Se, 9% on Pt"], "r²SCAN+rVV10 with spin–orbit coupling": ["0.87 (×2): empty"]}, "charge_correction_eV": 1.69, "nearest_atoms": ["Pt 0.00 0.00 1.45", "Se 0.00 2.39 0.93", "Se 0.00 -2.45 1.47", "Sn 2.49 -0.01 0.84", "Sn -2.49 -0.01 0.84", "Sn 0.00 -2.59 -1.22", "Sn 0.00 2.01 -1.79", "Se 2.20 0.16 -1.75", "Se -2.20 0.16 -1.75"], "next_states_found": [{"higher_by_eV": {"HSE06": 0.05}, "net_spin_μB": 0, "structure": "One Pt lies 0.03 Å beyond the sheet's outer plane of atoms, in a hollow, with 2 Se at 2.43 and 2.47 Å and 3 Sn at 2.58 (×2) and 2.90 Å. Of the host's atoms, these have drawn together: Se–Sn from 3.37 to 2.70 Å (×2). Of the host's atoms, these have drawn apart: Se–Sn from 2.82 to 3.28 Å (×2) and Se–Sn from 2.82 to 3.40 Å (×2). The sheet bends by 0.2 Å across the cell."}, {"higher_by_eV": {"HSE06": 0.07}, "net_spin_μB": 0, "structure": "One Pt lies 0.16 Å beyond the sheet's outer plane of atoms, in a hollow, with 2 Se at 2.43 Å and 2 Sn at 2.57 and 2.62 Å. Of the host's atoms, these have drawn together: Se–Sn from 3.37 to 2.65 Å (×2) and Se–Sn from 3.37 to 2.89 Å (×2). Of the host's atoms, these have drawn apart: Se–Sn from 2.82 to 3.44 Å (×2), Se–Sn from 2.82 to 3.58 Å and Se–Sn from 2.82 to 3.59 Å. The sheet bends by 0.2 Å across the cell."}]}, {"charge": 1, "method": "HSE06", "net_spin_μB": 1, "structure": "One Pt lies 0.06 Å beyond the sheet's outer plane of atoms, in a hollow, with 2 Se at 2.42 and 2.49 Å and 3 Sn at 2.62 (×2) and 2.78 Å. Of the host's atoms, these have drawn together: Se–Sn from 3.37 to 2.87 Å (×2). Of the host's atoms, these have drawn apart: Se–Sn from 2.82 to 3.30 Å and Se–Sn from 2.82 to 3.31 Å. The sheet bends by 0.2 Å across the cell.", "largest_moments_μB": ["Pt 0.12", "Sn 0.10", "Sn 0.10", "Se 0.10", "Se 0.10"], "Bader_charges_e": ["Pt -0.53"], "one_electron_levels_in_the_gap_eV": {"HSE06": ["0.38: up, filled, 50% on Se, 41% on Sn, 9% on Pt", "0.77: down, empty, 45% on Se, 44% on Sn, 11% on Pt"], "r²SCAN+rVV10 with spin–orbit coupling": ["0.30: filled", "0.50: empty"]}, "charge_correction_eV": 0.41, "nearest_atoms": ["Pt 0.00 0.00 1.53", "Se 0.00 2.35 2.08", "Se -0.01 -2.48 1.24", "Sn 2.56 -0.39 1.13", "Sn -2.56 -0.39 1.13", "Sn 0.00 1.41 -0.87", "Se 2.27 -0.23 -1.50", "Se -2.27 -0.23 -1.50", "Sn 0.00 -2.80 -1.41"], "next_states_found": [{"higher_by_eV": {"HSE06": 0.06}, "net_spin_μB": 1, "structure": "One Pt lies 0.26 Å beyond the sheet's outer plane of atoms, in a hollow, with 2 Se at 2.45 Å and 2 Sn at 2.59 Å. Of the host's atoms, these have drawn together: Se–Sn from 3.37 to 2.88 Å (×2). Of the host's atoms, these have drawn apart: Se–Sn from 2.82 to 3.53 Å (×2). The sheet bends by 0.2 Å across the cell."}, {"higher_by_eV": {"HSE06": 0.07}, "net_spin_μB": 1, "structure": "One Pt lies 0.18 Å beyond the sheet's outer plane of atoms, in a hollow, with 2 Se at 2.43 Å and 2 Sn at 2.60 and 2.67 Å. Of the host's atoms, these have drawn together: Se–Sn from 3.37 to 2.82 Å (×2). Of the host's atoms, these have drawn apart: Se–Sn from 2.82 to 3.62 Å (×2)."}]}, {"charge": 0, "method": "HSE06", "net_spin_μB": 0, "structure": "One Pt lies 0.06 Å beyond the sheet's outer plane of atoms, with 2 Se at 2.38 and 2.53 Å and 3 Sn at 2.65, 2.67 and 2.69 Å. Of the host's atoms, these have drawn apart: Se–Sn from 2.69 to 3.27 Å. The sheet bends by 0.3 Å across the cell.", "Bader_charges_e": ["Pt -0.58"], "one_electron_levels_in_the_gap_eV": {"HSE06": [], "r²SCAN+rVV10 with spin–orbit coupling": []}, "nearest_atoms": ["Pt 0.00 0.00 1.72", "Se -0.03 2.29 2.35", "Se -0.08 -2.51 1.41", "Sn 2.55 -0.68 1.44", "Sn -2.54 -0.77 1.45", "Sn -0.03 1.15 -0.72", "Se 2.25 -0.49 -1.22", "Se -2.30 -0.50 -1.22"], "next_states_found": [{"higher_by_eV": {"HSE06": 0.06}, "net_spin_μB": 0, "structure": "One Pt lies 0.06 Å beyond the sheet's outer plane of atoms, with 2 Se at 2.39 and 2.49 Å and 3 Sn at 2.64, 2.71 and 2.82 Å. Of the host's atoms, these have drawn apart: Se–Sn from 2.82 to 3.30 Å and Se–Sn from 2.82 to 3.86 Å. The sheet bends by 0.4 Å across the cell."}]}, {"charge": -1, "method": "HSE06", "net_spin_μB": 1, "structure": "One Pt lies 0.05 Å beyond the sheet's outer plane of atoms, with 2 Se at 2.40 and 2.52 Å and 3 Sn at 2.66 and 2.70 (×2) Å. Of the host's atoms, these have drawn together: Se–Sn from 3.37 to 2.96 Å. Of the host's atoms, these have drawn apart: Se–Sn from 2.82 to 3.62 Å. The sheet bends by 0.4 Å across the cell.", "largest_moments_μB": ["Sn 0.18", "Sn 0.13", "Pt 0.07", "Sn 0.06"], "Bader_charges_e": ["Pt -0.60"], "one_electron_levels_in_the_gap_eV": {"HSE06": ["1.05: up, filled, 60% on Sn, 32% on Se, 8% on Pt"], "r²SCAN+rVV10 with spin–orbit coupling": ["0.91: filled"]}, "charge_correction_eV": 0.44, "nearest_atoms": ["Pt 0.00 0.00 1.81", "Se -0.22 2.34 2.30", "Se -0.35 -2.48 1.57", "Sn 2.62 -0.41 1.57", "Sn -0.25 1.26 -0.56", "Sn -2.60 -0.74 1.69", "Se 2.07 -0.33 -1.09", "Se -2.56 -0.41 -1.00", "Sn -0.32 -2.81 -1.11"], "next_states_found": [{"higher_by_eV": {"HSE06": 0.03}, "net_spin_μB": 1, "structure": "One Pt lies 0.09 Å beyond the sheet's outer plane of atoms, with 2 Se at 2.41 and 2.46 Å and 3 Sn at 2.66, 2.71 and 2.83 Å. Of the host's atoms, these have drawn apart: Se–Sn from 2.82 to 3.28 Å, Se–Sn from 2.82 to 3.45 Å and Se–Sn from 2.82 to 3.95 Å. The sheet bends by 0.5 Å across the cell."}, {"higher_by_eV": {"HSE06": 0.07}, "net_spin_μB": 1, "structure": "One Pt lies 0.18 Å beyond the sheet's outer plane of atoms, with 2 Se at 2.41 and 2.45 Å and 3 Sn at 2.65, 2.68 and 2.88 Å. Of the host's atoms, these have drawn together: Se–Sn from 3.37 to 2.92 Å. Of the host's atoms, these have drawn apart: Se–Sn from 2.82 to 3.51 Å and Se–Sn from 2.82 to 3.72 Å. The sheet bends by 0.4 Å across the cell."}]}, {"charge": -2, "method": "HSE06", "net_spin_μB": 0, "structure": "One Sn lies 1.08 Å sideways from a site of Sn, with 1 Pt at 2.66 Å, 2 Se at 2.74 and 2.86 Å and 1 Sn at 2.96 Å. From it, that site's other neighbours are 2 Se at 3.17 and 3.80 Å. One Pt lies 0.06 Å beyond the sheet's outer plane of atoms, in a hollow, with 2 Se at 2.43 and 2.52 Å and 3 Sn at 2.66 and 2.69 (×2) Å. Of the host's atoms, these have drawn together: Se–Sn from 3.37 to 2.86 Å and Se–Sn from 3.37 to 2.93 Å. Of the host's atoms, these have drawn apart: Se–Sn from 2.82 to 3.31 Å. The sheet bends by 0.6 Å across the cell.", "Bader_charges_e": ["Sn +0.62", "Pt -0.62"], "one_electron_levels_in_the_gap_eV": {"HSE06": ["0.82: filled, 63% on Sn, 28% on Se, 9% on Pt"], "r²SCAN+rVV10 with spin–orbit coupling": ["0.77 (×2): filled"]}, "charge_correction_eV": 1.76, "nearest_atoms": ["Sn 1.32 -0.12 1.87", "Pt -1.32 0.12 1.97", "Se 0.71 -0.22 -0.80", "Se -1.67 2.49 2.36", "Se -1.75 -2.35 1.75", "Sn -3.90 -0.60 1.90", "Sn -1.68 1.34 -0.40", "Se 2.42 2.49 1.47", "Sn 4.23 -0.69 1.97", "Se 2.65 -2.99 1.60", "Sn -1.71 -2.64 -0.92", "Sn 2.56 1.77 -1.17", "Se -4.02 -0.33 -0.81", "Sn 2.49 -2.88 -1.06", "Se 4.51 -0.15 -0.66"], "next_states_found": [{"higher_by_eV": {"HSE06": 0.06}, "net_spin_μB": 0, "structure": "One Pt lies 0.18 Å beyond the sheet's outer plane of atoms, with 2 Se at 2.42 and 2.44 Å and 3 Sn at 2.68, 2.70 and 2.84 Å. Of the host's atoms, these have drawn together: Se–Sn from 3.37 to 2.97 Å and Sn–Sn from 4.20 to 3.00 Å. Of the host's atoms, these have drawn apart: Se–Sn from 2.82 to 3.35 Å, Se–Sn from 2.82 to 3.97 Å and Se–Sn from 2.82 to 3.98 Å. The sheet bends by 0.6 Å across the cell."}, {"higher_by_eV": {"HSE06": 0.12}, "net_spin_μB": 0, "structure": "One Sn lies 1.36 Å from the sheet's middle plane, with 3 Se at 2.79, 2.83 and 3.05 Å, 1 Pt at 2.90 Å and 1 Sn at 3.07 Å. One Sn lies 1.39 Å inwards and 0.45 Å sideways from a site of Sn, with 2 Se at 2.78 Å, 1 Pt at 2.84 Å and 2 Sn at 2.95 and 3.07 Å. From it, that site's other neighbours are 1 Se at 3.80 Å. One Se lies 1.29 Å outwards and 0.78 Å sideways from a site of Se, with 1 Pt at 2.48 Å and 3 Sn at 2.78, 2.81 and 3.11 Å. From it, that site's other neighbours are 2 Sn at 3.82 and 4.18 Å. One Pt lies 0.09 Å beyond the sheet's outer plane of atoms, with 2 Se at 2.41 and 2.48 Å and 4 Sn at 2.68, 2.83 (×2) and 2.90 Å. A site of Sn is empty, and around it Se–Se is 3.71, 3.80 and 4.51 Å, against 3.95 and 4.20 Å in the perfect sheet. Of the host's atoms, these have drawn together: Se–Sn from 3.37 to 2.80 Å, Se–Sn from 3.37 to 2.82 Å, Se–Sn from 3.37 to 2.84 Å, Se–Sn from 3.37 to 2.87 Å and Se–Sn from 3.37 to 2.88 Å, among others. Of the host's atoms, these have drawn apart: Se–Sn from 2.82 to 3.32 Å and Se–Sn from 2.82 to 3.76 Å. The sheet bends by 0.5 Å across the cell."}]}], "lowest_neutral_shapes_of_the_search": [{"method": "r²SCAN+rVV10, roughly, in the small cell", "above_the_lowest_eV": 0.0, "net_spin_μB": 0, "structure": "One Pt lies 0.02 Å beyond the sheet's outer plane of atoms, with 2 Se at 2.40 and 2.50 Å and 3 Sn at 2.64, 2.69 and 2.78 Å. Of the host's atoms, these have drawn together: Se–Sn from 3.36 to 2.83 Å and Se–Sn from 3.36 to 2.95 Å. Of the host's atoms, these have drawn apart: Se–Sn from 2.81 to 3.47 Å and Se–Sn from 2.81 to 3.80 Å. The sheet bends by 0.2 Å across the cell."}, {"method": "r²SCAN+rVV10, roughly, in the small cell", "above_the_lowest_eV": 0.05, "net_spin_μB": 0, "structure": "One Pt lies 0.01 Å beyond the sheet's outer plane of atoms, with 2 Se at 2.38 and 2.54 Å and 3 Sn at 2.63 and 2.66 (×2) Å. Of the host's atoms, these have drawn together: Se–Sn from 3.36 to 2.93 Å. Of the host's atoms, these have drawn apart: Se–Sn from 2.81 to 3.29 Å and Se–Sn from 2.69 to 3.33 Å. The sheet bends by 0.2 Å across the cell."}, {"method": "r²SCAN+rVV10, roughly, in the small cell", "above_the_lowest_eV": 0.2, "net_spin_μB": 0, "structure": "One Pt lies 0.09 Å beyond the sheet's outer plane of atoms, in a hollow, with 2 Se at 2.41 and 2.52 Å and 3 Sn at 2.62 (×2) and 3.02 Å. Of the host's atoms, these have drawn together: Se–Sn from 3.36 to 2.97 Å. Of the host's atoms, these have drawn apart: Se–Sn from 2.81 to 3.77 Å and Se–Sn from 2.81 to 3.80 Å. The sheet bends by 0.2 Å across the cell."}, {"method": "r²SCAN+rVV10, roughly, in the small cell", "above_the_lowest_eV": 0.81, "net_spin_μB": 0, "structure": "One Pt lies 0.99 Å beyond the sheet's outer plane of atoms, with 1 Se at 2.34 Å and 2 Sn at 2.53 and 2.61 Å."}], "run_times": ["r²SCAN+rVV10 single point in our DFT code (48 atoms): 23 s on 4 vCPUs (AMD EPYC).", "r²SCAN+rVV10 rough relaxations of the search, up to eight in turn, in our DFT code, 14 runs (49 atoms): 323 to 2,331 s each on 4 vCPUs (AMD EPYC 9755).", "relaxations with a learned potential, and not DFT (49 atoms): 7 s on one shared H100.", "r²SCAN+rVV10 single point in our DFT code, 7 runs (100 to 101 atoms): 50 to 348 s each on 16 vCPUs (AMD EPYC, AMD EPYC 9755).", "r²SCAN+rVV10 relaxation in our DFT code, 18 runs (101 atoms): 269 to 1,923 s each on 16 vCPUs (AMD EPYC 9755, Intel Xeon 6975P-C, Intel Xeon Platinum 8259CL).", "HSE06 single point in our DFT code (100 atoms): 12 s on one H200.", "HSE06 relaxation in our DFT code, 26 runs (101 atoms): 14 to 52 s each on one H100.", "HSE06 search for a lower electronic state in our DFT code, 10 runs (101 atoms): 36 to 58 s each on one H100.", "r²SCAN+rVV10 search for a lower electronic state in our DFT code, 4 runs (101 atoms): 656 to 857 s each on 16 vCPUs (AMD EPYC 9755).", "screened hybrid single point in our DFT code (100 atoms): 42 s on one H200.", "screened hybrid single point with a search for a lower electronic state in our DFT code, 5 runs (101 atoms): 74 to 188 s each on one H100.", "rev-vdW-DF2 single point in our DFT code (100 atoms): 33 s on 16 vCPUs (AMD EPYC).", "rev-vdW-DF2 relaxation with a search for a lower electronic state in our DFT code, 5 runs (101 atoms): 156 to 485 s each on 16 vCPUs (AMD EPYC 9755, Intel Xeon Platinum 8488C).", "r²SCAN+rVV10 spin–orbit single point in our DFT code (100 atoms): 14 s on one H200.", "r²SCAN+rVV10 spin–orbit single point with a search for a lower electronic state in our DFT code, 5 runs (101 atoms): 27 to 50 s each on one H100.", "r²SCAN+rVV10 search for a lower electronic state in our DFT code, in which at least one calculation stopped for want of memory, 2 runs (101 atoms): 450 to 454 s each on 16 vCPUs (AMD EPYC 9755).", "r²SCAN+rVV10 search for a lower electronic state in our DFT code, 2 runs (101 atoms): 19 to 29 s each on one H100."]}